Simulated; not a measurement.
{"formula": "KCu4AsS4", "space_group": "P2_1", "property": "the gap and the moments in a hybrid functional", "method": {"name": "a hybrid functional, starting from the crystal as relaxed in r²SCAN", "program": "dft", "settings": {"hybrid": "r2SCANh"}, "run_in": "r²SCANh", "as_run": ["The DFT code calculated the crystal as relaxed in r²SCAN, with no atom moved, in r²SCANh, which has 10% exact exchange at every range, with the rest of exchange and correlation from r²SCAN."], "in_general": "Bands and any moments are made self-consistent in the hybrid from the ground state's magnetic order, with atoms held and without spin–orbit coupling. The less a crystal screens, the more exact exchange it needs. In our tests against 125 nonmagnetic solids' measured gaps, HSE06 was mostly nearer where PBE0 gave under 5 eV, which averaged 0.5 too wide. PBE0 was nearer above. Beyond 6.5 eV both fell short. The DFT code gives the levels and the moments, and our own scripts find the band edges among them."}, "notes": ["The DFT code calculated the crystal as relaxed in r²SCAN, with no atom moved, in r²SCANh, which has 10% exact exchange at every range, with the rest of exchange and correlation from r²SCAN."], "structure": {"cell": {"a": 6.498, "b": 6.388, "c": 9.571, "beta": 102.97}, "sites": [["K", "2a", 0.1749, 0, 0.1363], ["Cu", "2a", 0.1347, 0.4907, 0.3889], ["Cu", "2a", 0.2065, 0.143, 0.5462], ["Cu", "2a", 0.4242, 0.1156, 0.8739], ["Cu", "2a", 0.48, 0.8543, 0.514], ["As", "2a", 0.3014, 0.6392, 0.7474], ["S", "2a", 0.0375, 0.4421, 0.6017], ["S", "2a", 0.1138, 0.9059, 0.8082], ["S", "2a", 0.3438, 0.4379, 0.9481], ["S", "2a", 0.4391, 0.622, 0.341]], "relaxed_in": "r²SCAN", "starting_structure": "a measured one from the Crystallography Open Database"}, "values": {"band_gap_by_r²SCANh_in_eV": 2.08}, "notes_on_the_results": {"notes": ["Band gap (r²SCANh): 2.08 eV, indirect, from a point near k = (0.15, 0, −0.1) to the zone-boundary point k = (0, 0, 0.5). The least direct gap is 2.12 eV, at a point near k = (0.2, 0, −0.17). r²SCAN's own gap is 1.43 eV, and its least direct gap is 1.47 eV. Here k is in the reciprocal axes of the conventional cell."]}, "run_times": {"this_calculation": ["r²SCANh single point with band energies (20 atoms, 48 k-points, bands at 7 k-points): 45 s on 32 vCPUs (AMD EPYC)."]}}